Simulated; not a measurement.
{"step": "Mo(CH2CHCH2)4* → Mo(CH2CHCH2)3* + CH2CHCH2*", "face": "Mo(110)", "about": "Part of a network of reactions for the thermal atomic layer deposition of Mo on itself. The slab was cut from the crystal at rev-vdW-DF2's lattice (a = 3.149 Å), and is 6.7 Å thick, with its lowest 50% of atoms held. In rev-vdW-DF2's tests of this slab with Cl, CO and an adatom, a finer k-mesh than the energies' moved an energy of adsorption by up to 0.03 eV (1.5%), a wider cell (where the site was the same) by 0.02 eV (0.8%), and more held layers by 0.02 eV (0.9%), where the percentages are of those energies' mean size. ", "method": "Plane-wave PAW DFT in our DFT code. rev-vdW-DF2 made the structures and vibrations, from starts that learned potentials proposed, and r²SCAN+rVV10, optB88-vdW and RPBE are single points on those structures. optB88-vdW is close kin to rev-vdW-DF2, so their agreement shows little, and RPBE has no dispersion, so it binds large fragments too weakly. A star marks what is adsorbed. Each fragment is alone in its cell on a clean face, where a film that grows is crowded and rough. Energies are electronic, with no zero-point energy unless they say so. The slab is Mo100, with its lowest 50 atoms held, in a cell of 1.75 nm² by 27.5 Å, with a dipole correction. Its k-mesh is 2×2 shifted for structures and 3×3 for energies, which are extrapolated from a Gaussian smearing of 0.2 eV. Each energy had a search for lower electronic states. rev-vdW-DF2's also tested for a magnet, and the other methods have spin only where it found one. Wavenumbers are with the slab held still, so by the reduced mass the stretch of a bond to one of its atoms is too low, by up to about half where that atom is much the lighter. Reactants and products are each at their lowest found, and apart, from runs that aren't among those timed here. For a metal complex that any cycle doses, a whole silane, H2, O2, O3 and N2O, that is only among the forms in which it lands from the gas. Free molecules and solids were relaxed in rev-vdW-DF2 too, in cells and meshes of their own, and each method has one cutoff for them and the slab. Atoms count as bonded within 1.22 times the sum of their covalent radii plus 0.1 Å, and hollows of different stacking aren't told apart.", "search": "The learned potential PET-MAD began 32 scans, and refined the lowest, which it also tried at 24 other places. Another learned potential climbed from 32 copies of the lowest tops. DFT tried 5 of the lowest paths, and a lower one may exist. Moves between sites and conformers are taken to be faster than the step. One calculator jumped between all these structures, which is the likely cause of any warning on its trajectory's energy.", "known_errors": ["Against 15 barriers of small molecules on Ru, Rh, Ir and NiAl, derived from measurements (three are those of functionals that match molecular beams, one of them RPBE), the mean absolute error was 0.41 eV (46% of the mean size) in rev-vdW-DF2, 0.50 (55%) in r²SCAN+rVV10, 0.35 (39%) in optB88-vdW and 0.16 (18%) in RPBE. On average rev-vdW-DF2 put the 7 from the gas 0.56 eV (77%) too low, the 5 splittings on the surface 0.29 eV (31%) too low and the 3 recombinations 0.28 eV (22%) too high. In rev-vdW-DF2, 29 differences between them of over 0.2 eV (0.87 on average) were 58% off, and 86% had the right sign. So rev-vdW-DF2 missed our pass mark (0.2 eV and 25%, with differences under 50% off and 85% right in sign). RPBE met it. Trends between faces are barely tested. No measured case had a halogen, a precursor or a large ligand, or was on Mo or a silicide.", "In all 26 whole reactions that were checked against tabulated enthalpies (of metal halides, carbonyls and RuO₄), all four methods put the way from the gaseous precursor to the film too far uphill, by a mean 1.6 to 1.9 eV a molecule (47% to 57% of the mean size). Their spread doesn't show this error, and how it's shared among the steps is unknown.", "A random 162 steps were searched again on PET-MAD alone, about three times as hard and from another seed. In rev-vdW-DF2 its top was over 0.1 eV lower (about 14% of a typical barrier) in 24, and that much higher in 11. Only 10 of the lower ones were converged saddles that lead to the products, and those were at most 0.5 eV lower.", "As a test of the program alone, VASP made r²SCAN+rVV10 single points on the same structures for 1099 steps of smaller fragments without spin. Its barriers differed from our DFT code's by a mean 0.004 eV (0.6% of their mean size), and by at most 0.03."], "outcome": "The top is a saddle that was converged on DFT's forces, with a negative curvature along its mode. DFT relaxations from its two sides gave the structures before and after it. Those could stop at 0.05 eV/Å, so either may be a shelf and no true minimum.", "top_above_the_reactants_eV": {"rev-vdW-DF2": 0.66, "r²SCAN+rVV10": 0.64, "optB88-vdW": 0.55, "RPBE": 0.44, "range": "0.22 eV, 38% of their mean size (0.11 eV without RPBE)"}, "top_above_the_free_molecule_eV": {"rev-vdW-DF2": -1.75, "r²SCAN+rVV10": -2.31, "optB88-vdW": -1.61, "RPBE": 0.17, "range": "2.48 eV, 170% of their mean size (0.70 eV without RPBE)", "signs": "differ, but only by RPBE's"}, "reaction_energy_eV": {"rev-vdW-DF2": -4.38, "r²SCAN+rVV10": -4.62, "optB88-vdW": -4.08, "RPBE": -3.48, "range": "1.14 eV, 28% of their mean size (0.54 eV without RPBE)", "signs": "agree"}, "rates": {"about": "By transition-state theory, at kT/h over the highest in free energy of the top and the two sides, with no tunnelling, diffusion or count of equivalent paths. Where two fragments meet, a constant is per site, and is to be multiplied by both coverages. The adsorbate's atoms vibrate harmonically on a rigid slab, with imaginary modes and those under 50 cm⁻¹ raised to that, which understates the entropy of what is loosely bound.", "°C": [200, 300, 400], "forward": {"rev-vdW-DF2_zero_point_change_to_the_top_eV": 0.05, "rev-vdW-DF2_prefactor_over_the_top_at_300_°C_per_s": "7.1e+12", "log10_rate_constant_per_s": {"rev-vdW-DF2": [5.3, 6.6, 7.6], "r²SCAN+rVV10": [5.5, 6.8, 7.8], "optB88-vdW": [6.5, 7.6, 8.4], "RPBE": [7.7, 8.6, 9.3], "range": [2.4, 2.0, 1.7], "range_without_RPBE": [1.2, 1.0, 0.8]}}, "backward": {"rev-vdW-DF2_zero_point_change_to_the_top_eV": 0.18, "rev-vdW-DF2_prefactor_over_the_top_at_300_°C_per_s": "6.5e+13", "log10_rate_constant_per_s": {"rev-vdW-DF2": [-41.8, -32.1, -25.2], "r²SCAN+rVV10": [-44.1, -34.0, -26.9], "optB88-vdW": [-37.4, -28.5, -22.2], "RPBE": [-29.8, -22.2, -16.8], "range": [14.3, 11.8, 10.1], "range_without_RPBE": [6.7, 5.5, 4.7]}}, "from_the_gas": {"about": "Of an ideal gas that is trapped at every collision, and then either leaves or takes this step, on 15 sites a nm².", "collisions_per_site_and_s_at_10_Pa": [5000.0, 4500.0, 4200.0], "log10_chance_per_collision": {"rev-vdW-DF2": [0.0, 0.0, 0.0], "r²SCAN+rVV10": [0.0, 0.0, 0.0], "optB88-vdW": [0.0, 0.0, 0.0], "RPBE": [-3.1, -3.2, -3.2], "range": [3.1, 3.2, 3.2], "range_without_RPBE": [0.0, 0.0, 0.0]}}}, "in_rev-vdW-DF2": {"apart": {"Mo(CH2CHCH2)4*": "C to 3 Mo (×3); C to 1 Mo (×2); H to 1 Mo (×3); C to 2 Mo", "Mo(CH2CHCH2)3*": "Mo to 4 Mo; C to 3 Mo (×3); H to 1 Mo (×3); C to 1 Mo (×4); C to 2 Mo", "CH2CHCH2*": "C to 2 Mo; H to 1 Mo (×2); C to 1 Mo; C to 3 Mo"}, "along_the_path": {"before": {"eV_against_the_top_on_the_structures_mesh": -0.24, "parting_Mo1–C18_Å": 2.24, "bonded": "C to 2 Mo (×3); H to 1 Mo (×4); C to 1 Mo; C to 3 Mo"}, "top": {"eV_against_the_top_on_the_structures_mesh": 0.0, "parting_Mo1–C18_Å": 2.67, "bonded": "C to 2 Mo (×3); H to 1 Mo (×3); C to 1 Mo; C to 3 Mo"}, "after": {"eV_against_the_top_on_the_structures_mesh": -0.29, "parting_Mo1–C18_Å": 3.87, "bonded": "C to 2 Mo (×4); H to 1 Mo (×4); C to 3 Mo"}}, "at_the_top": {"bonds_to_the_slab_Å": {"C10–Mo(s)": [2.26, 2.46], "H12–Mo(s)": [2.14], "C13–Mo(s)": [2.32, 2.37], "H14–Mo(s)": [1.98], "C18–Mo(s)": [2.35], "C21–Mo(s)": [2.21, 2.63], "C23–Mo(s)": [2.37, 2.46, 2.5], "H25–Mo(s)": [2.08]}, "own_bonds_Å": {"Mo1–C2": 2.25, "Mo1–C5": 2.23, "C2–C5": 1.42, "Mo1–C7": 2.31, "C5–C7": 1.41, "C10–C13": 1.47, "C13–H14": 1.15, "Mo1–C15": 2.2, "C13–C15": 1.5, "Mo1–C18": 2.67, "C18–C21": 1.44, "C21–C23": 1.49, "C23–H25": 1.14, "Mo1–C26": 2.25, "Mo1–C29": 2.23, "C26–C29": 1.42, "Mo1–C31": 2.25, "C29–C31": 1.42}, "bader_charge_e": -1.4, "bader_charges_e": {"Mo1": 1.27, "C2": -0.19, "C5": -0.13, "C7": -0.2, "C10": -0.34, "C13": -0.29, "C15": -0.25, "C18": -0.32, "C21": -0.24, "C23": -0.41, "C26": -0.24, "C29": -0.11, "C31": -0.18}, "work_function_eV": {"clean": 4.84, "with_it": 4.0}, "d_band_centre_of_the_bonded_atoms_when_clean_eV": -0.2, "moment_of_the_cell_μB": 0.8, "largest_move_of_a_slab_atom_Å": 0.15, "wavenumbers_cm-1": "225i 37 63 84 90 104 111 136 158 181 189 213 221 222 250 257 306 336 341 348 356 371 409 411 426 435 448 459 504 510 548 565 574 598 649 662 717 727 748 759 801 841 864 872 879 889 906 915 916 921 928 931 935 977 1002 1019 1023 1035 1055 1085 1104 1124 1182 1184 1198 1213 1216 1257 1305 1311 1354 1357 1359 1374 1376 1445 1449 1466 1472 2376 2493 2576 2581 2763 2830 2913 2949 2965 2989 2992 3005 3008 3030 3032 3044 3060 3067 3094 3098", "structure_Å": "Mo1 0.00 0.00 4.33; C2 1.27 -0.16 6.17; H3 0.92 -0.83 6.96; H4 1.49 0.86 6.51; C5 1.99 -0.68 5.07; H6 2.14 -1.76 4.95; C7 2.28 0.22 4.02; H8 2.51 1.26 4.26; H9 2.77 -0.15 3.12; C10 1.82 3.19 2.02; H11 1.51 3.97 2.72; H12 2.94 3.01 2.13; C13 1.02 1.96 1.95; H14 1.74 1.07 1.88; C15 -0.10 1.67 2.90; H16 -1.04 1.35 2.36; H17 -0.39 2.58 3.45; C18 0.42 -1.71 2.31; H19 1.49 -1.78 2.52; H20 -0.08 -0.71 2.27; C21 -0.33 -2.91 2.02; H22 0.15 -3.88 2.31; C23 -1.80 -2.93 1.82; H24 -2.42 -2.30 2.48; H25 -2.17 -4.00 2.03; C26 -2.18 -0.40 3.97; H27 -2.61 -0.25 2.97; H28 -2.38 -1.38 4.43; C29 -2.05 0.73 4.82; H30 -2.28 1.74 4.47; C31 -1.37 0.52 6.04; H32 -1.53 -0.42 6.59; H33 -1.11 1.37 6.68; Mo(s) 0.57 3.35 0.14; Mo(s) 3.27 3.32 0.04; Mo(s) 1.47 0.79 -0.06; Mo(s) -0.35 -1.84 0.10; Mo(s) 0.61 -4.38 0.06; Mo(s) -2.22 -4.37 -0.01; Mo(s) -3.08 -1.80 0.05"}}, "notes": ["Mo(CH2CHCH2)4* is taken as it lands from the gas, with no full bond from its Mo to the slab. A form with one may be much lower, and may be the one in which it lands on another face.", "Whatever has over nine atoms other than H is in a wider cell than the rest. Each energy is taken against its own cell's clean slab."], "run_times": ["a search for a fragment's poses with the learned potential PET-MAD (133 atoms): 1,931 s on 16 vCPUs (AMD EPYC).", "a search for a step's saddles with the learned potential PET-MAD (133 atoms): 2,760 s on 16 vCPUs (AMD EPYC).", "a run of our DFT code that needed more memory (133 atoms): 15,440 s on 16 vCPUs (AMD EPYC).", "rev-vdW-DF2 search for a saddle and its ends in our DFT code, with the learned potential PET-MAD choosing the steps (133 atoms): 11,593 s on 32 vCPUs (AMD EPYC).", "rev-vdW-DF2 relaxation of a slab in our DFT code (100 atoms): 112 s on 16 vCPUs (AMD EPYC).", "rev-vdW-DF2 single point on a slab in our DFT code, with a search for lower electronic states, 2 runs (100 atoms): 46 to 698 s each on 16 vCPUs (AMD EPYC).", "r²SCAN+rVV10 single point on a slab in our DFT code, with a search for lower electronic states (100 atoms): 342 s on 16 vCPUs (AMD EPYC).", "optB88-vdW single point on a slab in our DFT code, with a search for lower electronic states (100 atoms): 82 s on 16 vCPUs (AMD EPYC).", "RPBE single point on a slab in our DFT code, with a search for lower electronic states (100 atoms): 78 s on 16 vCPUs (AMD EPYC).", "searches for saddles and their ends with a learned potential, and not DFT (133 atoms): 42 s on one shared H100.", "rev-vdW-DF2 search for a saddle and its ends in our DFT code, with the learned potential PET-MAD choosing the steps (133 atoms): 6,584 s on 16 vCPUs (Intel Xeon).", "rev-vdW-DF2 single point on a slab in our DFT code, with a search for lower electronic states (133 atoms): 287 s on 32 vCPUs (AMD EPYC).", "r²SCAN+rVV10 single point on a slab in our DFT code, with a search for lower electronic states (133 atoms): 282 s on 32 vCPUs (AMD EPYC).", "optB88-vdW single point on a slab in our DFT code, with a search for lower electronic states (133 atoms): 492 s on 32 vCPUs (Intel Xeon).", "RPBE single point on a slab in our DFT code, with a search for lower electronic states (133 atoms): 467 s on 32 vCPUs (Intel Xeon).", "rev-vdW-DF2 force constants of an adsorbate by finite differences in our DFT code, 6 runs (133 atoms): 2,252 to 4,091 s each on 16 vCPUs (AMD EPYC, Intel Xeon)."]}